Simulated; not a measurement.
{"property": "XPS core-level shifts at a defect", "host": "hafnon, HfSiO₄", "formula": "HfSiO4", "space_group": "I4_1/amd", "defect": "P on a site of Si", "symbol": "P_Si(+1)", "charge": 1, "series": ["Core-level shifts of the host's atoms around a guest on a site of Si in hafnon, HfSiO₄"], "method": "Every value is calculated by DFT, and not measured, in the plane-wave PAW program VASP 6.6.1. The cell has 180 sites, on a lattice from r²SCAN in our DFT code, with one mean-value k-point, a cutoff of 410 eV and the PAW files Hf_sv_GW, O, P_GW and Si_GW. The start is the lowest state of this charge in an earlier search of many sites, shapes and spins, in r²SCAN and HSE06. Its relaxation is in the meta-GGA r²SCAN, as a closed shell. That state's bonds, charges and core levels are used to choose at most three atoms, within 5.5 Å of the defect. On that structure, r²SCAN, the screened hybrid HSE06 and the GGA PBEsol give each one's binding energy as the difference of two total energies (ΔSCF), without and with a whole core hole. Its electron leaves the cell, the valence electrons relax, and the atoms and the other core electrons are held. The hole has no spin, and there is no spin–orbit coupling. Such an energy holds a constant of the PAW file, so only its shift is given, from a reference in the same supercell. Our own code aligns each cell with the perfect one by its far atoms' core levels, and takes out the potential of a charged defect's images, as Kumagai and Oba's point charges (Phys. Rev. B 89, 195205) in the crystal's calculated static permittivity. Bader charges are from critic2, with the smooth valence density summed in the whole density's basins, so they can differ from all-electron ones. The warm-ups start from neutral atoms' density, which in a charged cell draws a harmless warning from VASP's mixer (BRMIX).", "definitions": "A positive shift is to a higher binding energy. It's that between two peaks of one sample, with one Fermi level, in the limit of few defects. A defect that moves the Fermi level also moves all the peaks together, which isn't counted. A charged defect's own potential is counted, with no screening by free carriers or by a nearby defect of the other sign. The initial-state part is from the Kohn–Sham core level in the ground state, and the screening part is the rest, which is negative where the electrons screen the hole better than at the reference. The final state is the one that an SCF with a closed shell reached, and there are no satellites, widths or intensities. Few atoms lie beside a dilute defect, so a shift doesn't show that its peak could be seen. A small v is a vacancy.", "lab_check": "This method missed its lab check, whose mark was a mean miss of 25%. On 36 shifts of a host's atom with one or two known bonds changed, r²SCAN's mean miss was 0.63 eV, or 56% of the measured shifts' mean size (59% in HSE06 and 52% in PBEsol). Of the 34 that were measured at 0.3 eV or more, it gave 33 the right sign and 1 almost no shift, but it gave the smaller shift of Si–H in silicon the wrong sign. All are lines of O, C, Si, Ge or As, so no metal's line was checked, and none was measured at a lone defect in a bulk crystal. They are of the same bond at a surface, at an interface or in a film, where its strain, screening and charge differ. Our shift was too large in 13 of the 14 where our defect was charged (mostly O–H), and too small in 15 of the 22 where it was neutral. On 6 shifts between two forms of a guest, mostly in heavily doped or implanted samples, r²SCAN's mean miss was 2.55 eV (89%), with every sign right. Most of that miss is from two shifts in SiO₂ between forms of opposite charge, which it made about 2.5 times too large.", "known_error": "In our tests in r²SCAN, a cell about twice as large moved 35 shifts at 16 charged defects by a mean 0.02 eV (1.5% of their mean size) and at most 0.08, and 12 shifts at 6 neutral ones by a mean 0.04 eV (6%) and at most 0.15, at a deep defect in silicon. A cutoff of 600 eV with harder PAW files for the light elements moved 20 shifts by a mean 0.01 eV (0.7%). Like atoms' core levels in the perfect cells differ by up to 0.04 eV, and mostly by under 0.01, so a shift of under 0.1 eV means little. Searching 61 defects again, with three times the random moves, found a lower state at 7 of their 183 stable charges (4%).", "notes": ["P's own line isn't given, as this defect is the reference for P's other forms in this crystal.", "In our tests on a few gas molecules, this PAW file for Hf, with its frozen core, made Hf 4f shifts from the HfO₂ molecule's line about 0.3 eV (19%) larger than all-electron ΔSCF's in PySCF.", "In our tests on a few gas molecules, the frozen core of this PAW file for Si made Si 2p shifts about 10% larger than all-electron ΔSCF's in PySCF with bonds to F or Cl, and about 20% with bonds to O."], "lines": [{"line": "O 1s", "atom": "O5", "which": "the O whose bonds the defect changes most, or one of several such, which is on or near a site of its own, 1.5 Å from the nearest part of the defect", "neighbours_in_r²SCAN": "1 P at 1.54 Å and 2 Hf at 2.21 to 2.35 Å", "Bader_charge_in_r²SCAN_e": -1.48, "against": "the line of O in the perfect crystal", "shift_eV": {"r²SCAN": 1.43, "HSE06": 1.44, "PBEsol": 1.32}, "agreement_between_methods": "The three methods agree on the sign. They span 0.12 eV, or 9% of their mean size.", "parts_in_r²SCAN_eV": {"initial_state": 1.28, "screening": 0.15}, "alignment_and_images_included_in_r²SCAN_eV": 0.27, "reference_sites_in_r²SCAN": [{"neighbours": "1 Si at 1.62 Å and 2 Hf at 2.12 to 2.26 Å", "Bader_charge_e": -1.48}]}, {"line": "Hf 4f", "atom": "Hf6", "which": "of the Hf at and around the defect, the one with the largest initial-state shift, which is on or near a site of its own, 3.0 Å from the nearest part of the defect", "neighbours_in_r²SCAN": "8 O at 2.10 to 2.35 Å", "Bader_charge_in_r²SCAN_e": 2.74, "against": "the line of Hf in the perfect crystal", "shift_eV": {"r²SCAN": 0.46, "HSE06": 0.48, "PBEsol": 0.44}, "agreement_between_methods": "The three methods agree on the sign. They span 0.04 eV, or 9% of their mean size.", "parts_in_r²SCAN_eV": {"initial_state": 0.46, "screening": 0.0}, "alignment_and_images_included_in_r²SCAN_eV": 0.26, "reference_sites_in_r²SCAN": [{"neighbours": "8 O at 2.12 to 2.26 Å", "Bader_charge_e": 2.74}]}, {"line": "Si 2p", "atom": "Si17", "which": "of the Si at and around the defect, the one with the largest initial-state shift, which is on or near a site of its own, 3.6 Å from the nearest part of the defect", "neighbours_in_r²SCAN": "4 O at 1.62 to 1.63 Å", "Bader_charge_in_r²SCAN_e": 3.19, "against": "the line of Si in the perfect crystal", "shift_eV": {"r²SCAN": 0.27, "HSE06": 0.28, "PBEsol": 0.27}, "agreement_between_methods": "The three methods agree on the sign. They span 0.01 eV, or 4% of their mean size.", "parts_in_r²SCAN_eV": {"initial_state": 0.27, "screening": 0.0}, "alignment_and_images_included_in_r²SCAN_eV": 0.26, "reference_sites_in_r²SCAN": [{"neighbours": "4 O at 1.62 Å", "Bader_charge_e": 3.19}]}], "structure_in_r²SCAN": {"shape": "One P lies on a 4-fold site of Si, with 4 O at 1.54 Å.", "largest_force_eV_per_Å": 0.03, "triplet_above_the_closed_shell_at_this_structure_and_k_point_eV": 6.06, "nearest_and_most_shifted_atoms": {"columns": "atom, x, y and z (Å from the defect's middle), Bader charge (e), and initial-state shift (eV; Hf 4f, O 1s and Si 2p) from its own site in the perfect crystal, or for one of the defect's own atoms from its reference", "rows": ["P1 0.000 0.000 0.000 +3.75 –", "O2 1.178 0.001 -0.996 -1.48 +1.27", "O3 -1.178 0.000 -0.996 -1.48 +1.27", "O4 0.000 1.178 0.997 -1.48 +1.28", "O5 0.001 -1.178 0.997 -1.48 +1.28", "Hf6 0.000 0.000 -3.030 +2.74 +0.46", "Hf7 0.000 0.000 3.031 +2.74 +0.46", "O8 0.000 2.054 -2.557 -1.48 +0.32", "O9 0.000 -2.054 -2.557 -1.48 +0.32", "O10 2.054 0.000 2.558 -1.48 +0.32", "O11 -2.054 -0.001 2.558 -1.48 +0.32", "O12 -3.293 1.211 0.413 -1.48 +0.28", "O13 -1.213 3.292 -0.413 -1.48 +0.28", "O14 3.293 1.212 0.414 -1.48 +0.28", "O15 3.293 -1.212 0.414 -1.48 +0.28", "O16 1.212 3.293 -0.413 -1.48 +0.28", "Si17 0.000 -3.288 -1.497 +3.19 +0.27", "Hf18 -0.001 3.339 1.475 +2.74 +0.41", "Hf19 0.001 -3.339 1.475 +2.74 +0.41"]}, "primitive_cell_Å": ["3.2906 3.2906 2.9854", "-3.2906 -3.2906 2.9854", "3.2906 -3.2906 -2.9854"], "supercell_matrix": [[3, 1, 1], [-1, 0, 2], [-2, -3, -2]], "nearest_image_Å": 13.7}, "run_times": ["r²SCAN relaxation in VASP, with core levels and a triplet's single point (180 atoms): 1,630 s on 16 vCPUs (AMD EPYC).", "r²SCAN relaxation of the perfect cell in VASP, with core levels (180 atoms): 632 s on 16 vCPUs (AMD EPYC).", "r²SCAN single point in VASP, and its Bader charges in critic2, 2 runs (180 atoms): 310 to 389 s each on 16 vCPUs (AMD EPYC, Intel Xeon).", "r²SCAN single points without a core hole and with each, in VASP, from a semilocal warm-up, 4 runs (180 atoms): 908 to 1,307 s each on 16 vCPUs (AMD EPYC).", "HSE06 single point without a core hole, in VASP, from a semilocal warm-up, 2 runs (180 atoms): 2,347 to 2,858 s each on 16 vCPUs (AMD EPYC).", "HSE06 single point with a core hole, in VASP, from a semilocal warm-up, 6 runs (180 atoms): 2,060 to 2,855 s each on 16 vCPUs (AMD EPYC).", "PBEsol single points without a core hole and with each, in VASP, from a semilocal warm-up, 4 runs (180 atoms): 298 to 1,048 s each on 16 vCPUs (AMD EPYC, Intel Xeon).", "PBEsol single point without a core hole, in VASP, from a semilocal warm-up (180 atoms): 259 s on 16 vCPUs (AMD EPYC)."]}